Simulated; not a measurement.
{"formula": "BaCu2P2Se6", "space_group": "P-1", "property": "orbital make-up of the electronic states", "method": {"name": "r²SCAN+rVV10, with Löwdin's projections of the states", "program": "our DFT code", "known_error": "In our tests on 61 crystals, our DFT code and VASP agreed within 0.05 eV on a centre and 1 point on a share nine times in ten, but another choice of orbitals often changes a share by 10 to 60% of itself, and typically moves a centre by 0.1 eV, or by 0.3 for an early metal's d and 0.7 for a metal's p."}, "notes": ["Our DFT code projects the states on free atoms' orbitals, made orthogonal by Löwdin's method, and our own script averages over energy, so counts and shares are approximate.", "A shell's centre is the mean energy of the middle 80% of its filled states, over all its element's atoms, and its marks are the means around their 10% and 90% points. Its count includes its share of the bonds, so a formally empty shell has one too.", "Energies are from the valence-band top, and states are counted down to −12 eV, or −17 for Ba 5p, P 3p and Se 4p. A shell may have gaps between its marks, so its centre is a mean and needn't be a level. Weight in a distant band can pull a mark far out, and the centre too.", "The shares of the highest filled and the lowest empty state are means over any states that are degenerate with them. Those within 0.3 eV can differ, since a flatter band nearby can outweigh that state.", "The rest of the states lies in shells that aren't named, such as most elements' outer s, or in no orbital, as between the atoms. Most metals' empty p shells aren't projected on, so their neighbours' counts and shares take in part of that weight.", "The empty d shell of Ba is projected on for the shares, and not for the counts.", "The d shell of Ba is wide enough to take in part of the neighbours' states, so its weight in the filled states can be too high.", "These states are calculated without spin–orbit coupling, which would split Ba 5p and Se 4p.", "The remaining notes are on the crystal's structure and ground state.", "r²SCAN+rVV10 puts Cu's and Ag's filled d levels too high, so such a compound's gap is typically 0.6 to 1.1 eV too narrow, and can close."], "structure": {"cell": {"a": 6.338, "b": 6.912, "c": 7.337, "alpha": 101.7, "beta": 106.45, "gamma": 105.33}, "sites": [["Ba", "1a", 0, 0, 0], ["Cu", "2i", 0.1659, 0.9255, 0.5514], ["P", "2i", 0.111, 0.4696, 0.6348], ["Se", "2i", 0.1386, 0.6731, 0.2402], ["Se", "2i", 0.2857, 0.2625, 0.5156], ["Se", "2i", 0.3554, 0.7975, 0.8164]], "relaxed_in": "r²SCAN+rVV10", "starting_structure": "a calculated one from the Alexandria database"}, "values": {"filled_shells": {"Ba 5p": {"electrons_per_atom": 6.0, "centre_eV": -13.24, "lower_mark_eV": -13.8, "upper_mark_eV": -12.9}, "Cu 3d": {"electrons_per_atom": 9.8, "centre_eV": -1.87, "lower_mark_eV": -3.2, "upper_mark_eV": -0.6}, "P 3p": {"electrons_per_atom": 3.0, "centre_eV": null, "lower_mark_eV": null, "upper_mark_eV": -2.5}, "Se 4p": {"electrons_per_atom": 4.6, "centre_eV": -2.84, "lower_mark_eV": -6.2, "upper_mark_eV": -0.6}}, "shares_within_0.3_eV_of_the_valence_band_top_percent": {"Se 4p": 60, "Cu 3d": 33, "P 3p": 2, "Ba 5d": 2, "the rest": 4}, "shares_within_0.3_eV_of_the_conduction_band_bottom_percent": {"Se 4p": 46, "P 3p": 9, "Ba 5d": 7, "Cu 3d": 4, "the rest": 34}, "shares_of_the_highest_filled_state_percent": {"Se 4p": 69, "Cu 3d": 28, "P 3p": 1, "the rest": 3}, "shares_of_the_lowest_empty_state_percent": {"Se 4p": 43, "Ba 5d": 13, "P 3p": 6, "Cu 3d": 4, "the rest": 35}}, "ground_state": {"method": "r²SCAN+rVV10", "program": "our DFT code", "energy_above_hull_meV_per_atom": 107, "magnetic_order": "none"}, "notes_on_the_results": {"notes": ["Part of P 3p lies far down, among the s bands, which pull its lower mark down to −13.6 eV, and can pull its centre too, which comes out at −6.73 eV, so neither is given as a value.", "The highest energy at which Ba 5p holds most of the states is −12.81 eV, with no empty range between that and the next filled states."]}, "run_times": {"this_property": ["Our DFT code, r²SCAN+rVV10 single point with density of states, 2 runs (11 atoms, 80 k-points, 810-point k-mesh for the density of states): 52 to 67 s each on 16 vCPUs (AMD EPYC).", "Of these, the runs added for the analysis of the shells (methods run: r²SCAN+rVV10) used 18 vCPU-minutes.", "Of these, the runs added for the analysis of the band edges (methods run: r²SCAN+rVV10) used 14 vCPU-minutes.", "A calculation may also rest on runs that weren't added for it."]}}